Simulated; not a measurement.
{"formula": "Ag8SF6", "space_group": "R-3", "property": "Seebeck coefficient against doping and temperature", "of": {"carriers": "holes"}, "method": {"name": "Boltzmann equation at a constant relaxation time, on r²SCAN's bands with spin–orbit coupling", "program": "The DFT code and BoltzTraP2 26.3.1", "known_error": "In our tests on 18 doped crystals with gaps under 1 eV in r²SCAN, it missed 76 measured coefficients by 24 μV/K in the median, and nine in ten by under 100."}, "notes": ["BoltzTraP2 interpolated the bands from 175 k-points that symmetry leaves distinct, and misses further points near the edges by about 1 meV.", "The undoped values hang on the gap, and the coefficient above all on the assumption that electrons and holes have the same relaxation time. At 300 K they hold only for a perfect crystal, since a real one's defects can outnumber so few carriers.", "Each mass is that of one parabolic band with as many holes and the same conductivity or Seebeck coefficient. Those are of the holes alone, and count the undoped crystal's own among them.", "The values without an axis are for grains of all orientations side by side.", "While one sign of carrier conducts, the coefficient depends on how the relaxation time changes with energy, and not on its length. The second set of values has scattering in proportion to the density of states, which in doped crystals missed measurements by more, nearly always falling short, and sometimes had the wrong sign.", "The highest power factor is sought among the dopings of 10¹⁷ to 10²¹ per cm³ that give the coefficient the carriers' own sign, and leave the Fermi level within 0.5 eV of the gap.", "Doping only moves the Fermi level in the static crystal's bands, which is crude at 10²¹ per cm³. Phonon drag and polarons are left out, and whether the crystal can be so doped or so heated isn't calculated.", "The remaining notes are on the crystal's structure and ground state.", "r²SCAN puts Cu's and Ag's filled d levels too high, so such a compound's gap is typically 1 to 2 eV too narrow, and can close."], "caution": "Some of these results are doubtful; see the notes after them.", "values": {"net_doping_per_cm3": [1e+18, 1e+19, 1e+20, 1e+21], "seebeck_coefficient_microvolt_per_K": {"300 K": [619, 462, 272, 120], "600 K": [-157, 74, 340, 162], "900 K": [-141, -119, 162, 178]}, "seebeck_coefficient_with_scattering_by_density_of_states_microvolt_per_K": {"300 K": [14, 364, 184, 56], "600 K": [-269, -309, 28, 129], "900 K": [-188, -199, -244, 85]}, "seebeck_coefficient_by_axis_microvolt_per_K": {"a": {"300 K": [619, 464, 275, 123], "600 K": [-156, 74, 343, 164], "900 K": [-138, -115, 166, 180]}, "c": {"300 K": [618, 457, 267, 115], "600 K": [-158, 73, 336, 157], "900 K": [-149, -127, 153, 173]}}, "conductivity_over_relaxation_time_1e18_per_ohm_m_s": {"300 K": [0.018, 0.17, 1.6, 13], "600 K": [0.38, 0.3, 1.2, 11], "900 K": [1.7, 1.6, 1.5, 8.8]}, "conductivity_over_relaxation_time_by_axis_1e18_per_ohm_m_s": {"a": {"300 K": [0.017, 0.17, 1.6, 13], "600 K": [0.38, 0.3, 1.2, 11], "900 K": [1.8, 1.6, 1.5, 9.0]}, "c": {"300 K": [0.018, 0.17, 1.7, 13], "600 K": [0.37, 0.3, 1.2, 10], "900 K": [1.7, 1.6, 1.4, 8.4]}}, "undoped_seebeck_coefficient_microvolt_per_K": {"300 K": -290, "600 K": -173, "900 K": -144}, "undoped_seebeck_coefficient_with_scattering_by_density_of_states_microvolt_per_K": {"300 K": -513, "600 K": -262, "900 K": -187}, "undoped_seebeck_coefficient_by_axis_microvolt_per_K": {"a": {"300 K": -299, "600 K": -172, "900 K": -140}, "c": {"300 K": -271, "600 K": -175, "900 K": -151}}, "undoped_conductivity_over_relaxation_time_1e18_per_ohm_m_s": {"300 K": 0.0073, "600 K": 0.4, "900 K": 1.8}, "undoped_conductivity_over_relaxation_time_by_axis_1e18_per_ohm_m_s": {"a": {"300 K": 0.0075, "600 K": 0.41, "900 K": 1.8}, "c": {"300 K": 0.007, "600 K": 0.39, "900 K": 1.8}}, "undoped_carriers_of_each_sign_per_cm3": {"300 K": 8.3e+16, "600 K": 5.2e+18, "900 K": 2.6e+19}, "fermi_level_below_the_valence_band_top_eV": {"300 K": [-0.13, -0.07, -0.01, 0.08], "600 K": [-0.24, -0.2, -0.09, 0.05], "900 K": [-0.3, -0.28, -0.19, 0.01]}, "conductivity_mass_in_electron_masses": {"300 K": [1.7, 1.7, 1.7, 2.1], "600 K": [2.3, 2.3, 2.3, 2.6], "900 K": [2.9, 2.9, 2.9, 3.2]}, "seebeck_mass_in_electron_masses": {"300 K": [3.6, 3.6, 3.8, 4.5], "600 K": [3.7, 3.7, 3.6, 3.4], "900 K": [3.0, 3.0, 3.0, 2.7]}, "highest_power_factor_over_relaxation_time_1e10_W_per_m_K2_s": {"300 K": 20, "600 K": 29, "900 K": 28}, "doping_at_that_power_factor_per_cm3": {"300 K": 8e+20, "600 K": 8e+20, "900 K": 1e+21}, "seebeck_coefficient_at_that_power_factor_microvolt_per_K": {"300 K": 136, "600 K": 181, "900 K": 181}, "gap_of_these_bands_eV": 0.3}, "structure": {"cell": {"a": 9.151, "c": 9.879}, "sites": [["Ag", "6c", 0, 0, 0.3502], ["Ag", "18f", 0.0204, 0.2249, 0.1441], ["S", "3a", 0, 0, 0], ["F", "18f", 0.0227, 0.2583, 0.6162]], "relaxed_in": "r²SCAN", "starting_structure": "a calculated one from the Alexandria database"}, "ground_state": {"method": "r²SCAN", "program": "dft", "energy_above_hull_meV_per_atom": 11, "magnetic_order": "none"}, "notes_on_the_results": {"notes": ["The undoped crystal's own electrons and holes change the coefficient by 10 μV/K or more up to 10¹⁸ per cm³ at 300 K, up to 10²⁰ at 600 K and up to 10²⁰ at 900 K, and the second set's often at heavier doping and lower temperature too. Those values, of which some even have their sign reversed, hang on the gap, and on giving electrons and holes the same relaxation time. r²SCAN usually makes a gap too narrow. HSE06 gives these bands a gap of 1.08 eV.", "The bands have a gap of 0.30 eV, against a gap of 0.31 eV without spin–orbit coupling.", "Within 0.3 eV of their top, the valence bands have maxima at the zone-boundary point k = (0.5, 0, 0.5) (3 valleys), at the zone-boundary point k = (0.5, 0.5, 0) (3 valleys, 0.07 eV lower) and at Γ (one valley, 0.25 eV lower). Here k is in the reciprocal axes of the conventional cell. Valleys with a barrier of under 15 meV between them count as one."]}, "run_times": {"this_property": ["r²SCAN+SOC single point with band energies, 3 runs (15 atoms, 81 k-points): from 30 s (bands at 32 k-points) to 78 s (bands at 160 k-points) on 16 vCPUs (Intel Xeon), summing to 2.4 min.", "BoltzTraP2, band interpolation and Boltzmann transport (15 atoms, 5 bands, 175 irreducible k-points): 3 s on 4 vCPUs (Intel Xeon).", "BoltzTraP2, band interpolation and search for valleys (15 atoms, 5 bands, 175 irreducible k-points): 2 s on 4 vCPUs (Intel Xeon).", "Together these used 38 vCPU-minutes."]}}